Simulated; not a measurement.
{"formula": "LaRuGa", "space_group": "C2/m", "property": "optical response and colour of a metal", "method": {"name": "r²SCAN", "program": "dft", "known_error": "In our tests on 21 metals, its reflectance near 633 nm missed the measured one by 4 percentage points in the median, but by 19 to 28 in copper, TiN and AuAl₂, and in an earlier test by 38 in VN."}, "notes": ["The spectrum is that of independent particles, without local fields or spin–orbit coupling. The free electrons' damping isn't calculated, but taken as 0.1 eV. The transitions between bands are smeared by 0.1 eV, and their lifetimes, which would smooth peaks and dips, are left out.", "A reflectance is a flat surface's at normal incidence, and the colour is that of its mirror reflection in daylight. They and ε are means over polarisations. The film is free-standing and has that mean ε, and the sunlight is AM1.5G. The sphere is far smaller than the wavelength, and a value for a range is a mean over photon energy.", "r²SCAN misplaces the f levels of La, so the transitions from or to them are unreliable.", "The lowest plasmon is taken as the first energy at which ε₁ rises through zero with an ε₂ under 2, or under 5 if that zero is sharp. The strongest peak of energy loss can lie far higher. Over 8 eV ε₁ often grazes zero, so the plasmon can be many eV wide, and another zero could have counted. Its energy hasn't been tested against measurement."], "caution": "The crystal's structure or ground state is in some doubt; see the notes after the results.", "values": {"unscreened_plasma_energy_of_free_electrons_eV": 3.19, "least_unscreened_plasma_energy_over_polarisations_eV": 2.46, "polarisation_of_plasmon_and_onset": "in the direction in which the crystal conducts best", "lowest_plasmon_eV": 13.99, "interband_onset_eV": null, "reflectance_percent": {"450 nm": 47, "550 nm": 49, "633 nm": 49, "650 nm": 49}, "permittivity_at_633_nm": {"ε1": 4.1, "ε2": 19}, "interband_ε2": {"0.5 eV": 63, "0.75 eV": 40, "1 eV": 28, "1.25 eV": 24, "1.5 eV": 21, "2 eV": 19, "3 eV": 13, "5 eV": 9.0}, "colour_CIELAB": {"L*": 76, "a*": -2, "b*": 3, "C*": 3}, "sunlight_absorbed_by_an_opaque_piece_percent": 46, "daylight_through_a_10_nm_film_percent": 24, "width_of_hyperbolic_range_eV": 0.0, "absorption_of_a_small_sphere_in_water_um2_per_um3": {"400 to 700 nm": 15, "700 to 1350 nm": 6.4}, "mean_interband_ε2_from_800_to_2500_nm": 33}, "structure": {"cell": {"a": 11.237, "b": 4.671, "c": 5.131, "beta": 104.33}, "sites": [["La", "4i", 0.1248, 0, 0.334], ["Ru", "4i", 0.1839, 0, 0.8404], ["Ga", "4i", 0.4035, 0, 0.1382]], "relaxed_in": "r²SCAN", "starting_structure": "a calculated one from the Open Quantum Materials Database"}, "ground_state": {"method": "r²SCAN", "program": "dft", "energy_above_hull_meV_per_atom": 58, "magnetic_order": "none"}, "notes_on_the_results": {"notes": ["The free electrons' plasma energy is 3.19 eV (3.8 at 12° from c, 3.2 along b and 2.5 at 27° from a). The plasmon is given for light polarised in the direction in which the crystal conducts best. That polarisation's ε₁ first rises through zero at 1.18 eV, but with an ε₂ of 26 that is too damped to count as a plasmon. The lowest zero that is sharp, or has little loss, is the plasmon at 13.99 eV.", "For light polarised in the direction in which the crystal conducts best, the ε₂ of the transitions between bands is already over 1 at 0.3 eV, the lowest energy that is looked at, so no onset is given. A clear window, in which it stays under 1 just above the plasmon, is looked for only where the plasmon lies under 5 eV.", "At 633 nm, by axis, ε is −0.73 + 16i perpendicular to the bc plane, 6.2 + 27i along c and 6.7 + 14i along b. Depending on the polarisation, the reflectance runs from 43 to 58%, a contrast of 15 points.", "The absorption of a small sphere of it in water has no strong, clear peak between 0.5 and 5 eV, but rises to 61 μm² per μm³ by 5 eV. The sphere's plasmon needs ε₁ near −3.5 and a small ε₂.", "From 1.59 eV to 3.14 eV, ε₁ is negative for one polarisation and positive for another, and that is the widest of several such stretches. But to count as hyperbolic it has to be larger in size than ε₂ in both, and no such range is 0.05 eV wide. Within that stretch it comes nearest at 2.44 eV, where ε is −5.5 + 19i at 41° from c and 5.4 + 15i at 27° from a.", "The remaining notes are on the crystal's structure and ground state.", "The crystal lies 58 meV per atom above another structure of this formula, one built by analogy with a form of LaScGa, in space group P4/nmm."]}, "run_times": {"this_property": ["r²SCAN single point with independent-particle optics (6 atoms, 480 k-points, 113 bands, k·p interpolation between the k-points): 4.1 min on 4 vCPUs (Intel Xeon)."]}}